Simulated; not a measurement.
{"property": "capture of carriers at a defect's level", "host": "β-Si₃N₄", "formula": "Si3N4", "space_group": "P6_3/m", "defect": "B on a site of Si next to an interstitial O", "symbol": "B_Si–O_i", "level": "(-1/-2)", "method": "Every value is calculated by DFT, and not measured, in our plane-wave PAW DFT code. Each is under its method's name: the screened hybrid HSE06; DD-r²SCAN, which is r²SCAN with a share of 1/ε∞ = 0.248 of unscreened exact exchange; the middle-range hybrid HISS; or plain r²SCAN, whose gap is too narrow. The cell has 168 sites, on r²SCAN's lattice, with one mean-value k-point and smooth cutoffs centred on 510 eV (HSE06 and HISS) and 540 eV (DD-r²SCAN and r²SCAN). Each charge's start came from a search of many sites, shapes and spins in r²SCAN and HSE06, on an earlier build. HSE06 relaxed those starts. To find two states that a downhill path joins, one charge's structure is then given the other charge and relaxed. Each method relaxed both states at those spins, and followed each along the line through the minima, with closed shells kept unpolarised. Lower electronic states were searched for at both minima's structures, and not at the other points. The points take a looser SCF tolerance than the default, which moved a test's energy by under 0.2 meV. Where the carrier leaves its orbital on the defect, the difference of the two curves is extended as a straight line. Levels have Kumagai and Oba's correction (Phys. Rev. B 89, 195205), and count from that method's own band edges. The ions beyond the cell are added, as a second vibration that a point charge displaces, to the relaxation energies, Huang–Rhys factors, light, barriers and cross-sections. Cross-sections follow Alkauskas, Yan and Van de Walle (Phys. Rev. B 90, 075202), on each method's anharmonic curves. All take HSE06's electron–phonon coupling with the bands within 26 meV of the edge, uncorrected for the cell's charge, and a point charge's Sommerfeld factor at HSE06's harmonic mean mass. That analysis is by our own code. There is no spin–orbit coupling, dispersion term, vibrational entropy or narrowing of the gap by vibrations.", "lab_check": {"result": "This kind missed most of the marks that were set before it was compared with measurements. Only its levels passed. The figures are HSE06's, mostly for Si, Ge and GaN, and no gate oxide or silicon nitride was checked.", "levels": "Passed in HSE06 and DD-r²SCAN, and missed in the other two. 55 of 57 were found, and missed by 0.13 eV on average (10% of the gap), and by up to 0.67. DD-r²SCAN's missed by 0.13, HISS's by 0.18 and r²SCAN's by 0.28. Differences within a host missed by 0.14 eV, which is 90% of their mean size, though those over 0.2 eV had the right sign in 93% of pairs. The only three in oxides (Ga₂O₃ and ZnO) were all about 0.4 eV too shallow (34 to 71% of their depth). HSE06's gaps of GaN and AlN are 8% too narrow, and the other hybrids' 5 to 16% too wide. Oxides' gaps may be further off.", "relaxation_energies": "Missed. 20 were too large by 0.17 eV on average (53% of the measured mean), as an offset and not a factor, and the other hybrids' were larger still. In GaN about 0.07 eV of that comes from how the measured ones are defined. Changes within a host were good to 28%, and those over 0.1 eV had the right sign in 96% of pairs. Ten phonon energies were 37% too low, largely as they leave out the ions beyond the cell.", "light": "Missed. All 16 energies were too low, by 0.45 eV on average (17%; DD-r²SCAN's missed by 12% and HISS's by 11%) and by up to 1.3 in ZnO, though changes over 0.2 eV within a host all had the right sign. Ten widths in GaN were within 11% on average, but their order was unreliable.", "cross_sections": "Missed badly. 30 of 44 got a value. The 16 that release under three times their relaxation energy were off by a median factor of 10, and by up to 10⁵. The other 14 were off by a median factor of about 6,000, and by up to 10¹⁰ or more, nearly all too low, as were all 7 at attractive centres.", "barriers": "Missed. The cross-sections' own had a value for only 11, which missed by 0.02 eV on average, or as much as their size. Of the 16 classical barriers on the curves, 8 were under 0.1 eV, and the rest were 0.12 to 2.3 eV. So a high barrier or a small cross-section here doesn't show that the real capture is slow."}, "known_error": "A random sample, of 69 levels of 25 defects, was repeated in HSE06 in a cell about twice as large, at one k-point. In gaps over 2 eV the levels moved by 0.3% of the gap on average, the relaxation energies by 1.5% of their mean and the barriers by 5% of theirs. In narrower gaps those were 1.3%, 7% and 27%, the last mostly in a few cases. Cross-sections typically moved under twofold, but at worst by over 10⁵ (in Ge). By the later, fuller set of those repeats, about one in nine distances between the minima, and one in seven Huang–Rhys factors, moved by 10% or more. Searching 26 crossings in all coordinates changed their barriers by about 20% of their mean, and lowered 5 by over 0.1 eV. In a small cell, VASP's HSE06 repeated 172 sums of the two relaxation energies to 0.3% of their mean in the wider gaps, and to 0.5% in the narrower. In one more it ended in another electronic state, and was 55% higher. A barrier that rests on an extended curve is rough. Searching 61 defects again, with three times the random moves, found a lower state at 7 of their 183 stable charges (4%).", "definitions": "Q is the mass-weighted distance along the straight line from the higher charge's minimum (x = 0) to the lower's (x = 1). A charge's relaxation energy is its energy at the other's structure above its own minimum. Its phonon energy is from the cell's curvature along Q about that minimum, and its Huang–Rhys factor counts the phonons in its relaxation. A barrier on the curves is the least classical energy at which the two states meet, with the carrier at its band's edge. Tunnelling or a crossing off the line can make a real activation energy far lower, and a repulsive centre's field adds to it. Marcus's is (released − λ)²/4λ, for the mean relaxation energy λ, where the two are within twofold. A capture is inverted if it releases more than the final charge's relaxation energy. Light's energies are vertical ones, between the level and that band's edge. They're given where they lie in the gap and both charges keep the carrier on the defect, and don't show that it glows. A width is at half height, for a Gaussian. It takes one vibration along the line for all those in the cell, and so is narrower than they would give wherever soft and stiff ones both take part. A cross-section is for direct capture by many phonons alone, into one final structure, and is the coefficient over √(3kT/m), with the density-of-states mass. It leaves out capture through excited or hydrogen-like states, other vibrations, Auger capture and light, so a real one can be far larger. The carrier is taken to be in its band, though many oxides trap holes by themselves. A host's atom between the sites, with an empty site beside it, has sometimes just swung aside by about 1 Å, with its bonds whole. A small v is a vacancy.", "notes_with_values_in_HSE06_unless_they_name_another_method": ["Some of these results are doubtful; see the notes after them."], "band_gap_eV": {"HSE06": 5.77, "DD-r²SCAN": 6.95, "HISS": 6.62, "r²SCAN": 4.99}, "level_above_valence_band_eV": {"HSE06": 3.33, "DD-r²SCAN": 3.83, "HISS": 3.99, "r²SCAN": 2.52}, "distance_between_the_minima_u½Å": {"HSE06": 3.6, "DD-r²SCAN": 3.63, "HISS": 3.67, "r²SCAN": 3.59}, "longest_move_of_an_atom_Å": {"HSE06": 0.58, "DD-r²SCAN": 0.59, "HISS": 0.6, "r²SCAN": 0.58}, "part_of_each_relaxation_energy_from_ions_beyond_the_cell_eV": 0.21, "states": [{"charge": -1, "net_spin_μB": 0, "structure_in_HSE06": "One B lies on a 4-fold site of Si, with 4 N at 1.57 to 1.64 Å. One O lies between the sites, with 1 N at 1.48 Å and 1 Si at 1.76 Å. Those two atoms are 2.54 Å apart.", "relaxation_energy_eV": {"HSE06": 2.5, "DD-r²SCAN": 2.67, "HISS": 2.96, "r²SCAN": 1.97}, "phonon_energy_meV": {"HSE06": 47, "DD-r²SCAN": 48, "HISS": 50, "r²SCAN": 45}, "Huang_Rhys_factor": {"HSE06": 50.0, "DD-r²SCAN": 53.0, "HISS": 57.0, "r²SCAN": 41.0}}, {"charge": -2, "net_spin_μB": 1, "structure_in_HSE06": "One B lies on a 4-fold site of Si, with 4 N at 1.56 to 1.64 Å. One O lies between the sites, with 2 Si at 1.75 to 1.81 Å and 1 N at 2.02 Å. Those two atoms are 2.95 Å apart.", "relaxation_is_a_rough_one_from_an_extended_curve_in": "HSE06, DD-r²SCAN, HISS and r²SCAN", "relaxation_energy_eV": {"HSE06": 4.4, "DD-r²SCAN": 4.31, "HISS": 4.42, "r²SCAN": 3.77}, "phonon_energy_meV": {"HSE06": 60, "DD-r²SCAN": 61, "HISS": 62, "r²SCAN": 58}, "Huang_Rhys_factor": {"HSE06": 72.0, "DD-r²SCAN": 69.0, "HISS": 70.0, "r²SCAN": 63.0}}], "electron_capture": {"reaction": "B_Si–O_i(-1) + e⁻ → B_Si–O_i(-2)", "centre": "repulsive", "energy_released_eV": {"HSE06": 2.44, "DD-r²SCAN": 3.12, "HISS": 2.64, "r²SCAN": 2.47}, "barrier_rests_on_an_extended_curve_in": "HSE06 and DD-r²SCAN", "barrier_on_the_curves_eV": {"HSE06": 0.21, "DD-r²SCAN": 0.1, "HISS": 0.24, "r²SCAN": 0.14}, "Marcus's_barrier_eV": {"HSE06": 0.07, "DD-r²SCAN": 0.01, "HISS": 0.07, "r²SCAN": 0.01}, "absorbed_light_that_frees_the_carrier_eV": {"HSE06": 4.93, "DD-r²SCAN": 5.79, "HISS": 5.6, "r²SCAN": 4.44}, "direct_multiphonon_cross_section_at_300_K_cm²": {"HSE06": 3.1e-22, "DD-r²SCAN": 1.8e-20, "HISS": 1.5e-22, "r²SCAN": 4.4e-21}, "its_range_among_the_hybrids_in_decades": 2.1, "in_HSE06": {"coupling_eV_per_u½Å": 0.0047, "coupling_taken_at": "B_Si–O_i(-2)", "Sommerfeld_factor_at_300_K": 0.0019, "coefficient_at_300_K_cm³_per_s": 4.3e-15, "cross_section_cm²": {"150 K": 3.6e-24, "450 K": 3.9e-21}, "its_activation_energy_near_300_K_eV": 0.17}}, "hole_capture": {"reaction": "B_Si–O_i(-2) + h⁺ → B_Si–O_i(-1)", "centre": "attractive", "energy_released_eV": {"HSE06": 3.33, "DD-r²SCAN": 3.83, "HISS": 3.99, "r²SCAN": 2.52}, "barrier_on_the_curves_eV": {"HSE06": 0.32, "DD-r²SCAN": 0.58, "HISS": 0.34, "r²SCAN": "not found, as the level stops moving"}, "Marcus's_barrier_eV": {"HSE06": 0.0, "DD-r²SCAN": 0.01, "HISS": 0.01, "r²SCAN": 0.01}, "emitted_light_eV": {"HSE06": 0.83, "DD-r²SCAN": 1.16, "HISS": 1.02, "r²SCAN": 0.55}, "its_width_at_0_K_eV": {"HSE06": 0.59, "DD-r²SCAN": 0.63, "HISS": 0.68}, "doubts_on_the_cross_section": "In HSE06 and HISS the curves cross close to the minimum at which the coupling was taken, where a coupling that is linear in the move vanishes, so the cross-section may be off tenfold or more, mostly by being too small. An attractive centre often captures much faster through its hydrogen-like states.", "direct_multiphonon_cross_section_at_300_K_cm²": {"HSE06": 9.3e-15, "DD-r²SCAN": 7.5e-16, "HISS": 5.5e-15}, "its_range_among_the_hybrids_in_decades": 1.1, "in_HSE06": {"coupling_eV_per_u½Å": 0.23, "coupling_taken_at": "B_Si–O_i(-2)", "Sommerfeld_factor_at_300_K": 41.0, "coefficient_at_300_K_cm³_per_s": 1.1e-07, "cross_section_cm²": {"150 K": 1.4e-14, "450 K": 9.9e-15}, "its_activation_energy_near_300_K_eV": 0.0}}, "agreement_between_methods": {"the_level_lies": {"in the gap's upper half": "HSE06, DD-r²SCAN, HISS and r²SCAN"}, "the_lower_barrier_on_the_curves_is": {"the electron's": "HSE06, DD-r²SCAN and HISS"}, "the_electron's_capture_is": {"not inverted": "HSE06, DD-r²SCAN, HISS and r²SCAN"}, "the_hole's_capture_is": {"inverted": "HSE06, DD-r²SCAN, HISS and r²SCAN"}, "range_of_λ_among_the_hybrids_as_percent_of_its_mean": 7}, "atoms_in_HSE06": {"orbital_that_takes_the_carrier": "By Löwdin's projections at x = 0.4 and one k-point, which can make like atoms differ, it has 43% on O1 (mostly p) and 42% on N1 (mostly p), and 1% on the half of the atoms that is furthest from the defect.", "bonds_and_near_distances_that_change_most_Å_from_-1_to_-2": ["Si2–O1 2.402 → 1.810", "N1–O1 1.485 → 2.025", "N6–Si2 1.714 → 1.852", "N1–B1 1.639 → 1.557", "Si1–N5 1.763 → 1.832", "N3–B1 1.588 → 1.642"], "columns": "atom | place at x = 0, in Å from the defect's middle | move to x = 1, in Å | moments at x = 0 and 1, in μB | Bader charges likewise", "nearest_atoms": ["B1 | 0.73 -0.68 0.79 | 0.08 0.03 0.02 | 0.00 0.02 | 2.26 2.26", "O1 | -0.73 0.68 -0.79 | 0.04 -0.03 -0.58 | 0.00 0.36 | -0.94 -1.39", "N1 | 0.67 0.20 -0.59 | 0.40 0.03 0.15 | 0.00 0.48 | -1.50 -1.86", "N2 | 2.02 -1.55 0.73 | 0.04 -0.05 0.08 | 0.00 0.02 | -2.33 -2.32", "N3 | -0.57 -1.60 0.74 | 0.01 0.04 -0.01 | 0.00 0.01 | -2.32 -2.31", "N4 | 0.69 0.30 2.08 | 0.04 -0.02 0.04 | 0.00 0.00 | -2.32 -2.33", "Si1 | 0.37 2.05 -0.72 | 0.00 -0.15 -0.05 | 0.00 0.02 | 3.20 3.19", "Si2 | 0.74 -0.64 -2.17 | -0.16 0.17 0.13 | 0.00 0.02 | 3.18 3.20", "N5 | -0.28 2.70 -2.23 | 0.05 0.12 -0.01 | 0.00 0.01 | -2.38 -2.35", "N6 | 2.13 -1.64 -2.20 | -0.08 0.06 0.01 | 0.00 0.00 | -2.40 -2.37"]}, "curves_in_HSE06": {"columns": "x | Q in u½Å | the cell's energy in eV above its own minimum, of B_Si–O_i(-1) | of B_Si–O_i(-2). Brackets mark a point that the curve leaves out, as one charge's electrons are changing their state there or before it, and a dash one that wasn't obtained.", "points": ["-0.78 | -2.80 | 2.578 | –", "-0.58 | -2.08 | 1.403 | –", "-0.39 | -1.41 | 0.619 | (3.872)", "-0.21 | -0.77 | 0.174 | (3.434)", "0.00 | 0.00 | 0.000 | (3.244)", "0.20 | 0.72 | 0.128 | (2.764)", "0.40 | 1.44 | 0.470 | 1.734", "0.60 | 2.16 | 0.975 | 0.816", "0.80 | 2.88 | 1.596 | 0.213", "1.00 | 3.60 | 2.290 | 0.000", "1.16 | 4.19 | 2.909 | 0.154", "1.32 | 4.76 | 3.594 | 0.613", "1.48 | 5.33 | (4.453) | 1.412", "1.64 | 5.92 | (5.592) | 2.607"]}, "repeats": {"HSE06_in_84_sites_at_one_k_point": {"note": "A relaxation energy is a rough one, from an extended curve.", "level_above_valence_band_eV": 3.32, "distance_u½Å": 3.6, "relaxation_energies_eV": [2.52, 4.39], "barriers_eV": {"hole": 0.26}}, "HSE06_in_336_sites_at_one_k_point": {"note": "A relaxation energy is a rough one, from an extended curve.", "level_above_valence_band_eV": 3.31, "distance_u½Å": 3.64, "relaxation_energies_eV": [2.49, 4.4], "barriers_eV": {"hole": 0.33}, "cross_sections_at_300_K_cm²": {"electron": 2.3e-22, "hole": 6.7e-15}}}, "host_crystal": {"primitive_cell_Å": ["0.0000 0.0000 -2.9061", "3.8027 -6.5865 0.0000", "-7.6055 0.0000 0.0000"], "supercell_matrix": [[0, 2, 1], [0, 1, -1], [-4, -1, 0]], "nearest_image_Å": 13.2, "means_over_directions_in_r²SCAN": {"optical_permittivity": 4.02, "static_permittivity": 7.75, "mean_longitudinal_optical_phonon_meV": 130}, "masses_of_one_band_and_valley_in_HSE06": {"electron": {"density_of_states": 0.71, "harmonic_mean": 0.47}, "hole": {"density_of_states": 1.0, "harmonic_mean": 0.96}}}, "notes_on_the_results": {"notes_with_values_in_HSE06_unless_they_name_another_method": ["At the other charge's structure B_Si–O_i(-1) has a lower electronic state than the one whose values are given: by 0.11 eV in DD-r²SCAN (net spin 0 μB), 0.12 eV in HISS (net spin 0 μB) and 0.06 eV in r²SCAN (net spin 0 μB).", "In B_Si–O_i(-2) the parts have moved apart.", "In the search for starts this pair at -2 lay above its separated parts at every Fermi level, so there it isn't bound, and would last only while they can't move.", "When the search's B_Si–O_i(-2), which is 0.52 eV above the lowest, was given a hole, it relaxed to a state 2.44 eV above the lowest B_Si–O_i(-1).", "In HSE06 the curves leave out one or more points at or between the minima, from where the energy or slope breaks from their trend, so barriers beyond that are less sure.", "In r²SCAN the level stops moving along the line before it reaches the valence band. An excited state, which an extended curve may follow, or other motions could still take it there, so this doesn't show that holes are captured slowly."]}, "run_times": ["HSE06 relaxation and search for lower electronic states in our DFT code, 4 runs (169 atoms): 17 to 28 s each on one H100.", "HSE06 in our DFT code: both charges' relaxations, the points of both curves, and the searches for lower electronic states, 3 runs (85 to 337 atoms): 93 to 475 s each on one H100.", "HSE06 relaxation of the perfect supercell, and band edges in the primitive cell, in our DFT code, 3 runs (84 to 336 atoms): 9 to 15 s each on one H200.", "HSE06 electron–phonon couplings with the band edges in our DFT code, 2 runs (169 to 337 atoms): 76 to 253 s each on one H100.", "DD-r²SCAN in our DFT code: both charges' relaxations, the points of both curves, and the searches for lower electronic states (169 atoms): 199 s on one H100.", "DD-r²SCAN relaxation of the perfect supercell, and band edges in the primitive cell, in our DFT code (168 atoms): 16 s on one H200.", "HISS in our DFT code: both charges' relaxations, the points of both curves, and the searches for lower electronic states (169 atoms): 236 s on one H100.", "HISS relaxation of the perfect supercell, and band edges in the primitive cell, in our DFT code (168 atoms): 27 s on one H200.", "r²SCAN in our DFT code: both charges' relaxations, the points of both curves, and the searches for lower electronic states (169 atoms): 652 s on 32 vCPUs (AMD EPYC 9755).", "r²SCAN relaxation of the perfect supercell, and band edges in the primitive cell, in our DFT code (168 atoms): 9 s on 32 vCPUs (AMD EPYC).", "HSE06 search for the two states' crossing in all coordinates, in our DFT code (169 atoms): 533 s on one H100."]}